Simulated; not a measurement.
{"formula": "YCu4Al8", "space_group": "I4/mmm", "property": "surface energy and work function", "of": {"face": "(1 1 0)", "termination": "half a plane of YCu2, with 2 Al at 1.36 Å beneath it as cut"}, "method": {"name": "r²SCAN on a slab", "program": "dft", "known_error": "In our r²SCAN tests, work functions were 0.2 eV too low on average and up to 0.7 (37 faces of 16 crystals), and five elements' mean surface energies within 21% of measurement; compounds' are untested."}, "notes": ["The surface stress is rough: in our test on one face of a metal, it went from 0.8 to 1.9 N/m with the mesh and the thickness.", "The cut leaves half of one plane on each side, and a face that ends in a whole plane can have very different values.", "The cut breaks 25.4 Cu–Al (2.54 to 2.67 Å), 19.1 Y–Al (3.05 to 3.19 Å), 9.5 Y–Cu (3.34 Å), 6.4 Al–Al (2.71 Å) and 3.2 Cu–Cu (2.55 Å) bonds per nm², for the two new faces together.", "The slab is bare and stoichiometric. A learned potential (PET-OMat) chose its cut and starting positions, from which r²SCAN relaxed it. A reconstruction may have been missed, and no other thickness was tried."], "structure": {"cell": {"a": 8.743, "c": 5.094}, "sites": [["Y", "2a", 0, 0, 0], ["Cu", "8f", 0.25, 0.25, 0.25], ["Al", "8i", 0.3484, 0, 0], ["Al", "8j", 0.2806, 0.5, 0]], "relaxed_in": "r²SCAN", "starting_structure": "a calculated one from the Materials Project", "slab": {"atoms": 52, "thickness_A": 12.4, "surface_cell": {"a": 6.69, "b": 9.83, "gamma": 73.4}}}, "values": {"surface_energy_J_per_m2": 1.48, "work_function_eV": 3.56, "tensile_surface_stress_averaged_over_directions_N_per_m": 1.1, "outer_atoms_move_out_from_slab_middle_A": {"Y": -0.17, "Cu": -0.32}}, "ground_state": {"method": "r²SCAN", "program": "dft", "energy_above_hull_meV_per_atom": 0, "magnetic_order": "none"}, "notes_on_the_results": {"notes": ["Another cut of this face gives 1.47 J/m², as the mean of its two sides."]}, "run_times": {"this_property": ["The learned potential PET-OMat, first guess at the structure, which DFT may not use (13 atoms): 10 s on 4 vCPUs (AMD EPYC).", "The learned potential PET-OMat, screening and relaxations of candidate slabs, 3 runs (at most 112 atoms): from 43 s (1 face) to 2.9 min (12 faces) on 16 vCPUs (Intel Xeon), summing to 4.6 min.", "r²SCAN relaxation in a fixed cell, 6 runs (cell with vacuum): from 31 s (26 atoms, 64 k-points, 4 steps) to 3.4 min (78 atoms, 20 k-points, 6 steps) on 16 vCPUs (AMD EPYC), summing to 9.6 min.", "r²SCAN single point, 12 runs: from 14 s (13 atoms, 11×11×11 k-mesh) to 4.4 min (78 atoms, 45 k-points, cell with vacuum) on 16 vCPUs (AMD EPYC), summing to 17 min.", "Together these used 8.3 vCPU-hours.", "These runs were for 6 cuts of its faces together."]}}